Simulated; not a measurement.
{"formula": "SnGeS2", "space_group": "Pmn2_1", "property": "effective masses", "method": {"name": "r²SCAN+rVV10 without spin–orbit coupling or phonons, as the bare bands' conductivity masses, averaged over each edge's carriers at 300 K", "program": "The DFT code and BoltzTraP2 26.3.1", "known_error": "In our tests against HSE06 with spin–orbit coupling, r²SCAN's mean masses were 8% off for the electrons of 12 semiconductors and 13% off for the holes of nine, which were mostly too light."}, "notes": ["The layers lie in the ac plane.", "A carrier's mass is the harmonic mean over directions.", "The distance to the next band is the least at one k-point, among the states within 0.1 eV of the edge.", "Spin–orbit coupling on its heavy atoms can change the masses markedly.", "Coordinates of k are in the reciprocal axes of the conventional cell."], "caution": "The crystal's structure or ground state is in some doubt; see the notes after the results.", "structure": {"cell": {"a": 3.787, "b": 10.806, "c": 4.441}, "sites": [["Sn", "2a", 0, 0.1382, 0], ["Ge", "2a", 0, 0.6217, 0.242], ["S", "2a", 0, 0.4054, 0.3924], ["S", "2a", 0, 0.8975, 0.8962]], "relaxed_in": "r²SCAN+rVV10", "starting_structure": "a calculated one from the Open Quantum Materials Database"}, "values": {"electron_mass_mₑ": 0.4, "electron_masses_by_direction_mₑ": {"along c": 0.3, "along a": 0.43, "along b": 0.56}, "electron_mass_within_layers_mₑ": 0.35, "electron_density_of_states_mass_mₑ": 0.65, "effective_density_of_conduction_states_at_300_K_per_cm3": 1.3e+19, "conduction_bottom_at": "near k = (0.33, 0, 0)", "distance_to_the_next_conduction_band_eV": 0.5, "hole_mass_mₑ": 0.46, "hole_masses_by_direction_mₑ": {"along c": 0.3, "along a": 0.36, "along b": 2.5}, "hole_mass_within_layers_mₑ": 0.33, "hole_density_of_states_mass_mₑ": 0.93, "effective_density_of_valence_states_at_300_K_per_cm3": 2.2e+19, "valence_top_at": "near k = (0, 0.47, 0.42)", "distance_to_the_next_valence_band_eV": 0.11}, "ground_state": {"method": "r²SCAN+rVV10", "program": "dft", "energy_above_hull_meV_per_atom": 24, "magnetic_order": "none"}, "notes_on_the_results": {"notes": ["The remaining notes are on the crystal's structure and ground state.", "At its size, the gap in r²SCAN+rVV10 is typically 20 to 40% too narrow, by our tests, and can be under half the real one."]}, "run_times": {"this_property": ["r²SCAN+rVV10 single point with band energies, 2 runs (8 atoms, 60 k-points): 6 s (bands at 2 k-points) and 15 s (bands at 64 k-points) on 4 vCPUs (AMD EPYC).", "r²SCAN+rVV10 single point with band energies, 5 runs (8 atoms, 60 k-points): from 9 s (bands at 247 k-points) to 12 s (bands at 320 k-points) on 16 vCPUs (AMD EPYC), summing to 54 s.", "BoltzTraP2, band interpolation and Boltzmann transport (8 atoms, 4 bands, 802 irreducible k-points): 28 s on 4 vCPUs (AMD EPYC).", "Together these used 18 vCPU-minutes."]}}